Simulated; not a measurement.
{"formula": "SrZn3Sb3", "space_group": "P6_3/m", "property": "plasma frequency and Fermi velocity", "method": {"name": "r²SCAN+rVV10", "program": "The DFT code and BoltzTraP2 26.3.1", "known_error": "In our tests on 28 metals, its plasma frequencies missed the measured ones by 13% in the median and were mostly too high, most of all in the magnets Fe and FeSn, at 1.7 and 2.6 times the measured."}, "notes": ["BoltzTraP2 interpolated the bands from 435 irreducible k-points. The sums over the Fermi surface are at 300 K, without spin–orbit coupling. The plasma frequency is Drude's, unscreened. All electrons are taken to have one mean free path λ, which isn't calculated. Correlations that make electrons heavier are left out."], "structure": {"cell": {"a": 10.412, "c": 4.444}, "sites": [["Sr", "2c", "1/3", "2/3", 0.25], ["Zn", "6h", 0.4099, 0.0618, 0.25], ["Sb", "6h", 0.4004, 0.3097, 0.25]], "relaxed_in": "r²SCAN+rVV10", "starting_structure": "a calculated one from the Alexandria database"}, "values": {"plasma_frequency_eV": 2.23, "rms_fermi_velocity_1e5_m_per_s": 3.95, "resistivity_times_mean_free_path_1e-16_ohm_m2": 40.7, "lowest_plasma_frequency_eV": 1.9, "highest_plasma_frequency_eV": 2.77, "resistivity_times_mean_free_path_along_best_axis_1e-16_ohm_m2": 25.9, "resistivity_times_mean_free_path_along_worst_axis_1e-16_ohm_m2": 57.1}, "ground_state": {"method": "r²SCAN+rVV10", "program": "dft", "energy_above_hull_meV_per_atom": 104, "magnetic_order": "none"}, "notes_on_the_results": {"notes": ["The plasma frequency is 1.90 eV in the ab plane and 2.77 along c, with a root mean square of 2.23. On their own k-mesh, these sums have 0.36 states per eV and atom at the Fermi level.", "The resistivity times λ is 57.1 × 10⁻¹⁶ Ω m² in the ab plane and 25.9 along c, with a harmonic mean of 40.7."]}, "run_times": {"this_property": ["r²SCAN+rVV10 single point with band energies, 7 runs (14 atoms, 144 k-points): from 12 s (bands at 30 k-points) to 47 s (bands at 320 k-points) on 16 vCPUs (Intel Xeon), summing to 3.8 min.", "BoltzTraP2, band interpolation and Boltzmann transport, 4 runs (14 atoms, 6 bands): from 2 s (30 irreducible k-points) to 3 s (435 irreducible k-points) on 4 vCPUs (AMD EPYC), summing to 10 s.", "Together these used 61 vCPU-minutes."]}}